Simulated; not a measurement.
{"formula": "SrNi2Ir", "space_group": "R-3m", "property": "orbital make-up of the electronic states", "method": {"name": "r²SCAN, with Löwdin's projections of the states", "program": "our DFT code", "known_error": "In our tests on 61 crystals, our DFT code and VASP agreed within 0.05 eV on a centre and 1 point on a share nine times in ten, but another choice of orbitals often changes a share by 10 to 60% of itself, and typically moves a centre by 0.1 eV, or by 0.3 for an early metal's d and 0.7 for a metal's p."}, "notes": ["Our DFT code projects the states on free atoms' orbitals, made orthogonal by Löwdin's method, and our own script averages over energy, so counts and shares are approximate.", "A shell's centre is the mean energy of the middle 80% of its filled states, over all its element's atoms, and its marks are the means around their 10% and 90% points. Its count includes its share of the bonds, so a formally empty shell has one too.", "Energies are from the Fermi level, and states are counted down to −12 eV. A shell may have gaps between its marks, so its centre is a mean and needn't be a level. Weight in a distant band can pull a mark far out, and the centre too.", "Densities of states are of both spins, and are converged to about 5%, except beside narrow peaks and in dips. Those at the Fermi level are averaged over about 0.1 eV, so beside a steep edge they take in its tail.", "The rest of the states lies in shells that aren't named, such as most elements' outer s, or in no orbital, as between the atoms. Most metals' empty p shells aren't projected on, so their neighbours' counts and shares take in part of that weight.", "The empty d shell of Sr is projected on for the shares, and not for the counts.", "The d shell of Sr is wide enough to take in part of the neighbours' states, so its weight at the Fermi level can be too high.", "These states are calculated without spin–orbit coupling, which would split Ir 5d.", "The remaining notes are on the crystal's structure and ground state.", "The magnetic orders were compared without spin–orbit coupling, which is strong on Ir, and can change which is lowest."], "caution": "The crystal's structure or ground state is in some doubt; see the notes after the results.", "structure": {"cell": {"a": 4.166, "c": 15.464}, "sites": [["Sr", "3a", 0, 0, 0], ["Ni", "6c", 0, 0, 0.184], ["Ir", "3b", 0, 0, 0.5]], "relaxed_in": "r²SCAN", "starting_structure": "a calculated one from the Alexandria database"}, "values": {"filled_shells": {"Ni 3d": {"electrons_per_atom": 8.8, "centre_eV": -2.03, "lower_mark_eV": -4.0, "upper_mark_eV": -0.7}, "Ir 5d": {"electrons_per_atom": 8.2, "centre_eV": -3.03, "lower_mark_eV": -5.0, "upper_mark_eV": -0.8}}, "states_at_the_fermi_level_per_eV_per_atom": 1.25, "mean_states_per_eV_per_atom_in_ranges_from_the_fermi_level": {"−1.5 to 0 eV": 1.38, "−0.3 to 0 eV": 0.61, "0 to 0.3 eV": 0.98, "0 to 1.5 eV": 0.62}, "shares_at_the_fermi_level_percent": {"Ni 3d": 56, "Ir 5d": 37, "Sr 4d": 2, "the rest": 4}, "states_at_the_fermi_level_per_eV_per_atom_of_its_element": {"Sr 4d": 0.11, "Ni 3d": 1.42, "Ir 5d": 1.88}}, "ground_state": {"method": "r²SCAN", "program": "our DFT code", "energy_above_hull_meV_per_atom": 23, "magnetic_order": "ferromagnetic", "kind_of_order_is_decided_in_this_method": false}, "notes_on_the_results": {"notes": ["Within 1.5 eV of the Fermi level the density of states, per eV and atom and averaged over about 0.1 eV, is highest (2.61) at the lower end of that range. Within 1.5 eV of the Fermi level it is lowest (0.44) at +1.15 eV.", "The remaining notes are on the crystal's structure and ground state.", "The magnetic order is undecided, since the lowest states are too close to rank with confidence. DFT often gives a metal weak moments that the real one lacks, so this one's may not be real."]}, "run_times": {"this_property": ["Our DFT code, r²SCAN single point with density of states, 2 runs (4 atoms, 10×10×10 k-mesh, 19×19×19 k-mesh for the density of states, spin-polarised): 29 to 31 s each on 16 vCPUs (AMD EPYC).", "Of these, the runs added for the analysis of the shells (methods run: r²SCAN) used 8.3 vCPU-minutes.", "Of these, the runs added for the analysis of the Fermi level (methods run: r²SCAN) used 7.7 vCPU-minutes.", "A calculation may also rest on runs that weren't added for it."]}}